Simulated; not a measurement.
{"formula": "ZrSeS", "space_group": "P2_1/m", "property": "band gap under pressure", "method": {"name": "r²SCAN+rVV10, from cells of slightly less and more volume with the shape and atoms relaxed, at 0 K", "program": "dft", "known_error": "In our tests of r²SCAN on nine mostly stiff crystals without moments, the gap's dE/d ln V was on average 1.0 eV from the measured one and its dE/dP 7 meV per GPa, though a soft crystal's error per GPa can be many times that."}, "notes": ["Its molecules, chains or layers are only weakly bound to one another, so the modulus, and any slope per GPa, is rough."], "caution": "Some of these results are doubtful; see the notes after them.", "structure": {"cell": {"a": 6.459, "b": 3.732, "c": 6.075, "beta": 90.66}, "sites": [["Zr", "2e", 0.2452, 0.25, 0.0046], ["Se", "2e", 0.5866, 0.25, 0.2603], ["S", "2e", 0.9141, 0.25, 0.7647]], "relaxed_in": "r²SCAN+rVV10", "starting_structure": "a calculated one from the Alexandria database"}, "values": {"gap_slope_with_pressure_meV_per_GPa": null, "gap_slope_with_log_volume_eV": null, "least_direct_gap_slope_with_log_volume_eV": null, "hydrostatic_bulk_modulus_GPa": 27.3}, "ground_state": {"method": "r²SCAN+rVV10", "program": "dft", "energy_above_hull_meV_per_atom": 2, "band_gap_eV": 0.86, "magnetic_order": "none"}, "notes_on_the_results": {"notes": ["With 2% less and more volume (steps of 0.02 in ln V), and the shape and atoms relaxed, the pressure changes by +0.60 and −0.49 GPa, which is a bulk modulus of 27.3 GPa. Each 1% of volume changes a by 0.14%, b by 0.14% and c by 0.72%, and the angles too.", "The r²SCAN+rVV10 gap changes by −97 meV when squeezed and by +79 meV when stretched. Those make no single slope. The squeezed side alone gives a dE/d ln V of 4.83 eV and the stretched side 3.96, and neither counts as a result.", "The least direct gap changes by −99 meV when squeezed and by +63 meV when stretched. Those make no single slope. The squeezed side alone gives a dE/d ln V of 4.95 eV and the stretched side 3.15, and neither counts as a result.", "The remaining notes are on the crystal's structure and ground state.", "At its size, the gap in r²SCAN+rVV10 is typically 20 to 40% too narrow, by our tests, and can be under half the real one."]}, "run_times": {"this_property": ["r²SCAN+rVV10 relaxation in a fixed cell, 9 runs (6 atoms, 240 k-points): from 4 s (1 step) to 33 s (3 steps) on 16 vCPUs, summing to 1.8 min.", "r²SCAN+rVV10 single point with band energies, 3 runs (6 atoms, 168 k-points, bands at 48 k-points): 23 s each on 4 vCPUs (Intel Xeon), summing to 69 s.", "Together these used 34 vCPU-minutes."]}}